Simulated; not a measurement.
{"formula": "Li3Bi3NpS8", "space_group": "R-3m", "property": "altermagnetism and spin splitting", "method": {"name": "r²SCAN", "program": "dft", "known_error": "Its classing of a given order agreed with a second analysis for all 137 antiferromagnets in our tests, so it is as sure as the calculated order and structure."}, "notes": ["The remaining notes are on the crystal's structure and ground state.", "A partly filled 5f shell has several states in r²SCAN, and a calculation can end in one that is up to 0.1 eV per atom above the lowest, with another gap and another ranking of the magnetic orders.", "The moments on neptunium are the spins alone, without the orbital moment, which opposes the spin and is usually as large or larger. The real moments on neptunium, and their order, may be quite different, or they may vanish.", "r²SCAN puts the filled 5f levels of neptunium too high and the empty ones too low, so the real gap may be much wider than r²SCAN's. The ground state leaves out spin–orbit coupling, which may narrow or close its gap.", "r²SCAN can choose the wrong magnetic order, or give one to a crystal that really has none."], "values": {"is_altermagnet": false, "largest_spin_moment_within_a_sphere_μB": 2.93}, "structure": {"cell": {"a": 8.001, "c": 18.759}, "sites": [["Li", "9d", 0.5, 0, 0.5], ["Bi", "9e", 0.5, 0, 0], ["Np", "3a", 0, 0, 0], ["S", "6c", 0, 0, 0.2461], ["S", "18h", 0.1591, 0.8409, 0.0826]], "relaxed_in": "r²SCAN", "starting_structure": "a calculated one from the Alexandria database"}, "ground_state": {"method": "r²SCAN", "program": "dft", "energy_above_hull_meV_per_atom": null, "magnetic_order": "antiferromagnetic"}, "notes_on_the_results": {"notes": ["In the calculated order, spins are opposed in 2/3 of the Np–Np pairs at 7.77 Å and in 2/3 at 8.00 Å. The real crystal's pattern can be another.", "It isn't an altermagnet, since a translation takes one spin's atoms to the other's, which makes the two spins' bands the same at every k-point. None of the orders that were searched is one.", "The remaining notes are on the crystal's structure and ground state.", "The spins lie 7.8 Å or more apart and hardly couple, so they would be paramagnetic at all but the lowest temperatures.", "The f electrons can settle in several states here, and a plain start needn't reach the lowest. So after a first relaxation and search of the magnetic orders, the DFT code searched for it, on coarse settings and with no symmetry imposed. The r²SCAN structure and order were then found again, starting from that search's orbitals. A lower state may still exist, as in a larger cell. Each search of the orbitals was also tried with a negligible U, of 10⁻⁶ eV, which can change where it ends. The crystal isn't compared with competing phases, since their orbitals weren't searched in that way. The ground state wasn't run with spin–orbit coupling, since such a run can't be started from chosen orbitals here."]}}